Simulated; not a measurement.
{"title": "Infrared bands before and after a step. Co-reactant's ligand exchange, on α-cristobalite SiO₂(101) with 4.9 single silanols per nm²: first HfI₄ binds at O–H and loses I as HI; and in this step NH₃ replaces the grafted group's I with NH₂, releasing HI", "sort": "co-reactant's ligand exchange", "process": "Steps of this sort occur in a co-reactant's half-cycle of atomic layer deposition. These molecules and this surface are one of many combinations that were calculated for comparison, and need not be a working process.", "equation": "O–HfI₃* + NH₃ → O–HfI₂(NH₂)* + HI", "notation": "A star marks what is bound to the surface. The atoms before a grafted atom count the surface's hydrogens that its ligands have taken, and it may be bonded to more.", "surface": "α-cristobalite SiO₂(101) with 4.9 single silanols per nm², carrying the product of O–H* + HfI₄ → O–HfI₃* + HI. Its Hf atom is bonded to one O and one OH of the face's own", "molecules": ["HfI₄, hafnium tetraiodide", "NH₃, ammonia", "HI, hydrogen iodide"], "series": [{"series": "on α-cristobalite SiO₂(101) with 4.9 single silanols per nm²: first MI₄ binds at O–H and loses I as HI; and in this step NH₃ replaces the grafted group's I with NH₂, releasing HI", "what_changes": "the central atom M", "here": "Hf"}, {"series": "on α-cristobalite SiO₂(101) with 4.9 single silanols per nm²: first HfL₄ binds at O–H and loses L as HL; and in this step NH₃ replaces the grafted group's L with NH₂, releasing HL", "what_changes": "the ligand L", "here": "I"}, {"series": "on α-cristobalite SiO₂(101) with 4.9 single silanols per nm²: first HfI₄ binds at O–H and loses I as HI; and in this step HY replaces the grafted group's I with Y, releasing HI", "what_changes": "the molecule HY", "here": "NH₃"}], "method": {"structures": "The slab was cut from the bulk crystal, with two sheets of tetrahedra. Its lowest layers are held at the bulk's places, and their cut bonds are capped with H. Its top was annealed with the learned potential PET-MAD-S 1.6, and r²SCAN+rVV10 then chose among several forms. The cell has r²SCAN+rVV10's own lattice constants. A learned potential (or in a few steps a rule) proposed the step's product, and r²SCAN+rVV10 in our DFT code relaxed it and the surface before the step. Lower forms may exist. The periodic cell is 12.86 by 12.86 Å at 99°, with about 10 Å of vacuum along z. For this record each method relaxed all but the 40 held atoms again, in that same cell, by our quasi-Newton optimiser on VASP's forces, to 0.015 eV/Å unless a doubt says otherwise.", "dft": "Plane-wave PAW DFT in VASP 6.6.1, with a cutoff of 520 eV, the Γ point alone, Gaussian smearing of 0.01 eV, a dipole correction, and no spin unless a note says so. A value is r²SCAN+rVV10's unless it names another method.", "vibrations": "Each method's force constants are from central differences of its forces, at ±0.03 Å, or ±0.015 Å for an H on C, N, O, F or another H. Only the atoms whose positions are listed move: the added and the reacting groups, some other groups whose bond to H the step stretches, shortens or turns, and some of the atoms that hold them. The others are held in place, and atoms that a translation of the slab relates share their constants.", "bands": "A band gathers nearby modes with one assignment, and gives their summed intensity and their mean wavenumber, weighted by the intensities of r²SCAN+rVV10's modes. Another method's modes, and those with every moving H replaced by D, are matched by overlap, and left out where that is poor. Modes under 300 cm⁻¹ aren't given, nor the slab's own, nor most that are dark because like groups move out of phase. A band's coupling is the kinetic energy that the held neighbours would have as free masses, as a share of its own. It's stated from 4%, where the band is less sure, and the band is left out from 8%, or from 30% for a ligand's own motion. Some that are given still lie among the slab's own phonons, and would mix with them.", "assignments": "Our code makes the assignments, by each bond's share of the potential energy and the bends' kinetic energies. Shares are rough for bends, and for bonds in a ring or a bridge, so a name with a share under half is unsure too. “On” lists a group's bonded neighbours, and a dash says nothing of a bond's order. Symmetric and antisymmetric compare a bridge's bonds to like atoms, and otherwise the like bonds of the atom that is named first. A skeletal bend changes the directions of the named atom's bonds to heavy atoms. Its share is scaled down above 1100 cm⁻¹, where such motion is mostly recoil. A group is called hydrogen-bonded if its H points towards a C, N, O or F within 2.2 Å, and weakly so within 2.6 Å. Those limits are 2.3 and 2.9 Å for a heavier chalcogen or halogen, and 1.8 and 2.05 Å for a hydride. A force constant is the Cartesian one between the bond's two atoms, along the bond, and not a valence one.", "intensities": "An intensity is the usual double-harmonic one, per mole of cells, for only the named directions of the field. The normal one is from the slope of the whole cell's dipole, so it includes the slab's screening, and is that for a field in the vacuum. That slope is found from the forces in fields of ±0.1 V/Å in PBEsol, and otherwise from the displacements. The in-plane one sums both directions, from PBEsol's Born charges by perturbation theory, with no dipole correction. These are rough on so few k-points, and what their sum misses zero by is taken off the slab's own heavy atoms. ", "anharmonicity": "“With anharmonicity” is an estimate for stretches of H, which takes each bond as a Morse oscillator whose exponent is from DFT's forces at ±0.06 Å, with one exponent for all of a carbon's H. It's rough for hydrogen-bonded groups."}, "known_errors": ["Against 27 measured bands of groups on oxides and nitrides, mostly as powders or films, r²SCAN+rVV10's wavenumbers (with anharmonicity for stretches of H, and otherwise harmonic) are a median 1.5% off, or 27 cm⁻¹, with 11 too high. 25 are within 6%, and the worst is 9% off. Of 24 differences of 20 cm⁻¹ or more between like bands, 19 have the right sign, and their median error is 60%. 2 more measured bands couldn't be matched with a calculated one. 1 hadn't finished, and couldn't turn the verdict. That missed our marks, which were a median of 2.5%, nine in ten within 6%, four signs in five, and differences to 50%.", "Intensities weren't checked on surfaces. In 21 measured bands of 8 small gases, r²SCAN+rVV10's are a median 18% off, and lie between 0.7 and 1.6 times the measured ones, which are themselves unsure by 10 to 20%.", "The former's intensities of over 10 km/mol changed by a median of under 1% (at most 87%).", "The former's intensities of over 10 km/mol changed by a median 3% (at most 25%).", "Wavenumbers are unscaled, and are for this one structure at rest, with its periodic images moving in phase. Overtones, Fermi resonances, line widths, temperature, other conformers and sites, and coupling to groups that are held are all left out."], "before_the_step": {"moving_atoms": "HfSi₄H₃O₄I₃", "modes_given": "11 of 45", "bands": [{"assignment": "O–H stretch of weakly hydrogen-bonded OH on Si", "at": "O107", "modes": 1, "harmonic_per_cm": {"r²SCAN+rVV10": 3782, "rev-vdW-DF2": 3645, "PBEsol": 3620}, "with_anharmonicity_per_cm": 3590, "harmonic_with_D_per_cm": 2755, "bond_Å": {"r²SCAN+rVV10": 0.963, "rev-vdW-DF2": 0.974, "PBEsol": 0.977}, "force_constant_eV_per_Å2": 49.4, "hydrogen_bond": "2.49 Å from H to O"}, {"assignment": "O–H stretch of weakly hydrogen-bonded OH on Si", "at": "O106", "modes": 1, "harmonic_per_cm": {"r²SCAN+rVV10": 3617, "rev-vdW-DF2": 3459, "PBEsol": 3420}, "with_anharmonicity_per_cm": 3393, "harmonic_with_D_per_cm": 2635, "bond_Å": {"r²SCAN+rVV10": 0.969, "rev-vdW-DF2": 0.982, "PBEsol": 0.986}, "force_constant_eV_per_Å2": 44.8, "hydrogen_bond": "2.60 Å from H to I"}, {"assignment": "O–H stretch of hydrogen-bonded OH on Hf and Si", "at": "O105", "modes": 1, "harmonic_per_cm": {"r²SCAN+rVV10": 3491, "rev-vdW-DF2": 3341, "PBEsol": 3184}, "with_anharmonicity_per_cm": 3273, "harmonic_with_D_per_cm": 2543, "normal_intensity_km_per_mol": {"r²SCAN+rVV10": 2.0, "rev-vdW-DF2": 2.7, "PBEsol": 8.8}, "bond_Å": {"r²SCAN+rVV10": 0.98, "rev-vdW-DF2": 0.992, "PBEsol": 1.002}, "force_constant_eV_per_Å2": 41.9, "hydrogen_bond": "2.10 Å from H to O"}, {"assignment": "bend of OH on Hf and Si", "at": "O105", "modes": 1, "harmonic_per_cm": {"r²SCAN+rVV10": 1148, "rev-vdW-DF2": 1130, "PBEsol": 1166}, "harmonic_with_D_per_cm": 872, "normal_intensity_km_per_mol": {"r²SCAN+rVV10": 100, "rev-vdW-DF2": 82, "PBEsol": 75}, "in_plane_intensity_km_per_mol": {"PBEsol": 88}}, {"assignment": "Si–O stretch of O on Hf and Si", "at": "O98", "share_percent": 51, "mixed_with": "Hf–O stretch of O on Hf and Si (27%)", "modes": 1, "harmonic_per_cm": {"r²SCAN+rVV10": 1018, "rev-vdW-DF2": 988, "PBEsol": 995}, "harmonic_with_D_per_cm": 1019, "in_plane_intensity_km_per_mol": {"PBEsol": 220}, "bond_Å": {"r²SCAN+rVV10": 1.622, "rev-vdW-DF2": 1.633, "PBEsol": 1.632}, "force_constant_eV_per_Å2": 22.3}, {"assignment": "Si–O stretch of OH on Si", "at": "O106 O107", "share_percent": 77, "mixed_with": "motion of the slab's own bonds (17%)", "modes": 2, "harmonic_per_cm": {"r²SCAN+rVV10": 975, "rev-vdW-DF2": 947, "PBEsol": 957}, "range_per_cm": [958, 987], "by_field_per_cm": {"normal": 959, "in_plane": 976}, "harmonic_with_D_per_cm": 952, "bond_Å": {"r²SCAN+rVV10": 1.616, "rev-vdW-DF2": 1.629, "PBEsol": 1.625}, "force_constant_eV_per_Å2": 28.4}, {"assignment": "bend of OH on Si", "at": "O106 O107", "share_percent": 72, "modes": 2, "harmonic_per_cm": {"r²SCAN+rVV10": 877, "rev-vdW-DF2": 868, "PBEsol": 878}, "range_per_cm": [873, 879]}, {"assignment": "Si–O stretch of OH on Hf and Si", "at": "O105", "coupling_percent": 5, "modes": 1, "harmonic_per_cm": {"r²SCAN+rVV10": 817, "rev-vdW-DF2": 789, "PBEsol": 797}, "harmonic_with_D_per_cm": 803, "normal_intensity_km_per_mol": {"r²SCAN+rVV10": 49, "rev-vdW-DF2": 48, "PBEsol": 47}, "in_plane_intensity_km_per_mol": {"PBEsol": 290}, "bond_Å": {"r²SCAN+rVV10": 1.679, "rev-vdW-DF2": 1.692, "PBEsol": 1.689}, "force_constant_eV_per_Å2": 18.0}, {"assignment": "torsion of OH on Si", "at": "O106", "modes": 1, "harmonic_per_cm": {"r²SCAN+rVV10": 458, "rev-vdW-DF2": 449, "PBEsol": 477}, "harmonic_with_D_per_cm": 328, "normal_intensity_km_per_mol": {"r²SCAN+rVV10": 0.1, "rev-vdW-DF2": 0.0, "PBEsol": 0.3}}], "strongest_left_out_for_their_coupling": ["torsion of OH on Si", "bend of OH on Hf and Si", "skeletal bend at Hf on three I and two O", "Hf–O stretch of OH on Hf and Si"], "agreement": "rev-vdW-DF2's wavenumbers lie a mean 2.9% below r²SCAN+rVV10's, and it agrees on the order of 9 of 9 pairs of bands 20 to 200 cm⁻¹ apart. PBEsol's wavenumbers lie a mean 2.1% below r²SCAN+rVV10's, and it agrees on the order of 9 of 9 pairs of bands 20 to 200 cm⁻¹ apart.", "positions_Å": "Si74 1.26 10.61 11.12; Si81 5.03 12.21 11.45; Si82 1.28 15.48 11.53; Si83 8.78 9.06 11.54; O98 1.69 11.22 12.56; H102 4.93 10.43 12.82; O105 4.64 11.36 12.85; O106 0.90 14.86 12.98; O107 8.66 8.37 12.99; H109 1.60 14.70 13.63; H110 8.48 7.43 13.03; Hf112 2.70 11.63 14.14; I113 3.56 9.39 15.43; I114 3.93 14.07 14.61; I115 0.55 12.13 15.71"}, "after_the_step": {"moving_atoms": "HfSi₄NH₅O₄I₂", "modes_given": "16 of 51", "bands": [{"assignment": "O–H stretch of OH on Si", "at": "O107", "modes": 1, "harmonic_per_cm": {"r²SCAN+rVV10": 3826, "rev-vdW-DF2": 3691, "PBEsol": 3640}, "with_anharmonicity_per_cm": 3640, "harmonic_with_D_per_cm": 2786, "bond_Å": {"r²SCAN+rVV10": 0.961, "rev-vdW-DF2": 0.972, "PBEsol": 0.976}, "force_constant_eV_per_Å2": 50.1}, {"assignment": "O–H stretch of weakly hydrogen-bonded OH on Hf and Si", "at": "O105", "modes": 1, "harmonic_per_cm": {"r²SCAN+rVV10": 3649, "rev-vdW-DF2": 3522, "PBEsol": 3472}, "with_anharmonicity_per_cm": 3451, "harmonic_with_D_per_cm": 2656, "bond_Å": {"r²SCAN+rVV10": 0.971, "rev-vdW-DF2": 0.982, "PBEsol": 0.986}, "force_constant_eV_per_Å2": 45.3, "hydrogen_bond": "2.88 Å from H to I"}, {"assignment": "antisymmetric N–H stretch of NH₂ on Hf", "at": "N116", "modes": 1, "harmonic_per_cm": {"r²SCAN+rVV10": 3563, "rev-vdW-DF2": 3458, "PBEsol": 3476}, "with_anharmonicity_per_cm": 3407, "harmonic_with_D_per_cm": 2624, "normal_intensity_km_per_mol": {"r²SCAN+rVV10": 7.3, "rev-vdW-DF2": 6.9, "PBEsol": 8.4}, "in_plane_intensity_km_per_mol": {"PBEsol": 4.9}, "bond_Å": {"r²SCAN+rVV10": 1.015, "rev-vdW-DF2": 1.024, "PBEsol": 1.025}, "force_constant_eV_per_Å2": 41.1}, {"assignment": "symmetric N–H stretch of NH₂ on Hf", "at": "N116", "modes": 1, "harmonic_per_cm": {"r²SCAN+rVV10": 3475, "rev-vdW-DF2": 3372, "PBEsol": 3385}, "with_anharmonicity_per_cm": 3318, "harmonic_with_D_per_cm": 2513, "normal_intensity_km_per_mol": {"r²SCAN+rVV10": 0.3, "rev-vdW-DF2": 0.3, "PBEsol": 0.3}, "in_plane_intensity_km_per_mol": {"PBEsol": 51}, "bond_Å": {"r²SCAN+rVV10": 1.015, "rev-vdW-DF2": 1.024, "PBEsol": 1.025}, "force_constant_eV_per_Å2": 41.1}, {"assignment": "O–H stretch of hydrogen-bonded OH on Si", "at": "O106", "modes": 1, "harmonic_per_cm": {"r²SCAN+rVV10": 3145, "rev-vdW-DF2": 2987, "PBEsol": 2771}, "with_anharmonicity_per_cm": 2841, "harmonic_with_D_per_cm": 2297, "bond_Å": {"r²SCAN+rVV10": 0.993, "rev-vdW-DF2": 1.007, "PBEsol": 1.022}, "force_constant_eV_per_Å2": 35.0, "hydrogen_bond": "1.82 Å from H to N"}, {"assignment": "scissor of NH₂ on Hf", "at": "N116", "modes": 1, "harmonic_per_cm": {"r²SCAN+rVV10": 1532, "rev-vdW-DF2": 1487, "PBEsol": 1458}, "harmonic_with_D_per_cm": 1139}, {"assignment": "bend of OH on Si", "at": "O106", "modes": 1, "harmonic_per_cm": {"r²SCAN+rVV10": 1126, "rev-vdW-DF2": 1124, "PBEsol": 1176}, "harmonic_with_D_per_cm": 833}, {"assignment": "bend of OH on Hf and Si", "at": "O105", "share_percent": 43, "mixed_with": "Si–O stretch of O on Hf and Si (27%)", "modes": 2, "harmonic_per_cm": {"r²SCAN+rVV10": 1039, "rev-vdW-DF2": 1006, "PBEsol": 1000}, "range_per_cm": [1026, 1049], "by_field_per_cm": {"normal": 1047, "in_plane": 1027}}, {"assignment": "Si–O stretch of OH on Si", "at": "O106 O107", "modes": 2, "harmonic_per_cm": {"r²SCAN+rVV10": 973, "rev-vdW-DF2": 942, "PBEsol": 959}, "range_per_cm": [969, 981], "harmonic_with_D_per_cm": 964, "bond_Å": {"r²SCAN+rVV10": 1.612, "rev-vdW-DF2": 1.625, "PBEsol": 1.62}, "force_constant_eV_per_Å2": 29.0}, {"assignment": "torsion of OH on Si", "at": "O106", "share_percent": 56, "mixed_with": "bend of OH on Si (23%)", "modes": 1, "harmonic_per_cm": {"r²SCAN+rVV10": 862, "rev-vdW-DF2": 857, "PBEsol": 938}}, {"assignment": "bend of OH on Si", "at": "O107", "share_percent": 56, "mixed_with": "torsion of OH on Si (19%)", "modes": 1, "harmonic_per_cm": {"r²SCAN+rVV10": 862, "rev-vdW-DF2": 848, "PBEsol": 864}}, {"assignment": "Si–O stretch of OH on Hf and Si", "at": "O105", "modes": 1, "harmonic_per_cm": {"r²SCAN+rVV10": 826, "rev-vdW-DF2": 797, "PBEsol": 804}, "harmonic_with_D_per_cm": 842, "bond_Å": {"r²SCAN+rVV10": 1.673, "rev-vdW-DF2": 1.686, "PBEsol": 1.682}, "force_constant_eV_per_Å2": 18.8}, {"assignment": "Hf–N stretch of NH₂ on Hf", "at": "N116", "share_percent": 58, "mixed_with": "rock of NH₂ on Hf (23%)", "modes": 1, "harmonic_per_cm": {"r²SCAN+rVV10": 597, "rev-vdW-DF2": 581, "PBEsol": 588}, "harmonic_with_D_per_cm": 536, "normal_intensity_km_per_mol": {"r²SCAN+rVV10": 0.1, "rev-vdW-DF2": 0.1, "PBEsol": 0.3}, "bond_Å": {"r²SCAN+rVV10": 2.043, "rev-vdW-DF2": 2.056, "PBEsol": 2.052}, "force_constant_eV_per_Å2": 16.6}, {"assignment": "wag of NH₂ on Hf", "at": "N116", "share_percent": 76, "coupling_percent": 5, "modes": 1, "harmonic_per_cm": {"r²SCAN+rVV10": 514, "rev-vdW-DF2": 510, "PBEsol": 524}, "harmonic_with_D_per_cm": 399}], "strongest_left_out_for_their_coupling": ["rock of NH₂ on Hf", "bend of OH on Hf and Si", "Hf–O stretch of OH on Hf and Si"], "agreement": "rev-vdW-DF2's wavenumbers lie a mean 2.6% below r²SCAN+rVV10's, and it agrees on the order of 15 of 15 pairs of bands 20 to 200 cm⁻¹ apart. PBEsol's wavenumbers lie a mean 1.8% below r²SCAN+rVV10's, and it agrees on the order of 14 of 15 pairs of bands 20 to 200 cm⁻¹ apart.", "positions_Å": "Si74 1.28 10.60 11.11; Si81 5.03 12.28 11.46; Si82 1.28 15.46 11.53; Si83 8.81 9.11 11.54; O98 1.67 11.20 12.56; H102 5.18 10.85 13.24; O105 4.64 11.61 12.94; O106 0.94 14.81 12.96; O107 8.71 8.45 13.01; H109 1.68 14.37 13.46; H110 8.16 7.67 13.13; Hf112 2.62 11.64 14.18; I113 3.95 9.62 15.54; I115 0.51 11.89 15.87; N116 3.10 13.62 14.31; H118 2.91 14.14 15.16; H119 3.89 14.06 13.84"}, "difference_spectrum": {"about": "r²SCAN+rVV10's harmonic spectrum of the moving groups alone, after the step less before, for a field along the normal, with Gaussian lines 20 cm⁻¹ wide at half height. These are its largest peaks above 1090 cm⁻¹ that come from the bands given, each as the km/mol of one line of the same height. A band that only shifts makes a loss beside a gain, though one of the two can be too low or too weak to be listed. Gases aren't included. Nor are any groups that were held, whose intensities can change by as much or more, as an adsorbate screens or turns them.", "peaks": [{"per_cm": 3826, "mostly": "O–H stretch of OH on Si"}, {"per_cm": 3782, "mostly": "O–H stretch of weakly hydrogen-bonded OH on Si"}, {"per_cm": 3649, "mostly": "O–H stretch of weakly hydrogen-bonded OH on Hf and Si"}, {"per_cm": 3617, "mostly": "O–H stretch of weakly hydrogen-bonded OH on Si"}, {"per_cm": 3563, "gain": 7.3, "mostly": "antisymmetric N–H stretch of NH₂ on Hf"}, {"per_cm": 3491, "loss": 2.0, "mostly": "O–H stretch of hydrogen-bonded OH on Hf and Si"}, {"per_cm": 3145, "mostly": "O–H stretch of hydrogen-bonded OH on Si"}, {"per_cm": 1532, "mostly": "scissor of NH₂ on Hf"}, {"per_cm": 1148, "mostly": "bend of OH on Hf and Si"}, {"per_cm": 1124, "mostly": "bend of OH on Si"}], "held_groups": "By PBEsol's forces in fields of ±0.1 V/Å, and with each bond as a local mode, the held bonds' stretches' summed normal intensity goes from 253 to 155 km/mol for 4 O–H."}, "notes": ["In PBEsol's structure after the step, bonds point up to 29° away from their directions in r²SCAN+rVV10's (most of all O107–H110), so the two methods' values are for different conformers."], "run_times": ["r²SCAN+rVV10 relaxation in VASP, after a rough warm-up in PBEsol, 2 runs (115 to 117 atoms): 1,368 to 3,084 s each on 32 vCPUs (AMD EPYC, Intel Xeon).", "r²SCAN+rVV10 force constants and dipole derivatives by finite differences in VASP, after a rough warm-up in PBEsol, 15 runs (115 to 117 atoms): 1,184 to 7,475 s each on 32 vCPUs (AMD EPYC, Intel Xeon).", "rev-vdW-DF2 relaxation in VASP, after a rough warm-up in PBEsol, 2 runs (115 to 117 atoms): 896 to 2,188 s each on 16 vCPUs (AMD EPYC, Intel Xeon).", "rev-vdW-DF2 force constants and dipole derivatives by finite differences in VASP, after a rough warm-up in PBEsol, 13 runs (115 to 117 atoms): 1,186 to 7,336 s each on 16 vCPUs (AMD EPYC, Intel Xeon).", "PBEsol relaxation in VASP, after a rough warm-up in PBEsol, 2 runs (115 to 117 atoms): 825 to 1,701 s each on 16 vCPUs (AMD EPYC).", "PBEsol force constants and dipole derivatives by finite differences in VASP, after a rough warm-up in PBEsol, 13 runs (115 to 117 atoms): 613 to 4,406 s each on 16 vCPUs (AMD EPYC, Intel Xeon).", "PBEsol Born charges by perturbation theory in VASP, after a rough warm-up in PBEsol, 2 runs (115 to 117 atoms): 4,382 to 5,944 s each on 16 vCPUs (AMD EPYC).", "PBEsol forces in two fields along the normal in VASP, after a rough warm-up in PBEsol, 2 runs (115 to 117 atoms): 428 to 497 s each on 16 vCPUs (AMD EPYC)."]}